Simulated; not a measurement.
{"formula": "CaMn2O4", "space_group": "Pbcm", "property": "lattice thermal conductivity", "of": {"temperature_K": 300}, "method": {"name": "the phonons' Boltzmann equation with three-phonon, four-phonon and isotope scattering but none by spins, and wave-like tunnelling between branches, on forces from r²SCAN+U", "program": "The DFT code, phono3py 4.13 and FourPhonon 1.3, with our own scripts for the force constants", "known_error": "In our test of r²SCAN near 300 K on 44 crystals that are bonded in three dimensions, it lay typically 13% above single crystals' measured values and 50% above polycrystals', and one in ten was off by a factor of 2. None of those was a metal or a magnet, or held hydrogen."}, "notes": ["The conductivity is a mean over directions, for the perfect lattice as it is at 0 K, whether or not that survives to this temperature.", "The force constants were fitted to the forces in 26 randomly displaced supercells, with Born charges found by perturbation theory with PBEsol+U, on the crystal as relaxed in that, with a U of 3.9 eV on Mn.", "The forces are those of the antiferromagnetic state that was calculated, at 0 K. Heat that the spins carry is left out, and so is their scattering of phonons. That scattering would lower the lattice's part, above all where the spins are disordered. In our test at 300 K, MnF₂, MnO and MnTe, and NiO and Fe₂O₃ with a U, came out at 0.7 to 1.4 times their measured conductivities, but Cr₂O₃ at 3.4 times.", "The strongest bonds set the cubic forces' share, which says little of a loosely held atom.", "The carriers' medians are weighted by the heat that each mode carries, and that of the free path needn't be the product of the other two. These medians follow whichever modes still carry the heat, so more scattering can raise them.", "Branches are counted from the lowest at each wavevector.", "The phonons' mesh has 325 wavevectors, and a listed mode's share of the heat is that of all its equivalent wavevectors together. The modes nearest Γ also stand for the longer waves that the mesh misses, so their shares, and those of the lowest frequencies, depend on the mesh.", "Tunnelling between branches is in the conductivity, and is left out of the shares of the heat and of the medians.", "An element's sites are numbered in the order in which the structure lists them.", "The heat capacity and the diffusivity too are the vibrations' alone.", "Wavevectors q are in the reciprocal axes of the conventional cell.", "The remaining notes are on the crystal's structure and ground state.", "In our tests on oxides, the gap in r²SCAN with a U missed measured ones by 0.5 eV on average, and was about as often too wide as too narrow.", "r²SCAN+U can choose the wrong magnetic order, or give one to a crystal that really has none."], "values": {"conductivity_W_per_m_K": 6.0, "conductivity_by_axis_W_per_m_K": {"a": 5.1, "b": 5.3, "c": 7.6}, "isotopically_pure_conductivity_W_per_m_K": 6.0, "conductivity_in_100_nm_grains_W_per_m_K": 4.4, "conductivity_by_axis_within_one_100_nm_grain_W_per_m_K": {"a": 4.1, "b": 3.9, "c": 5.3}, "frequency_below_which_heat_is_carried_in_100_nm_grains_cm-1": {"50%": 116, "90%": 456}, "percent_of_heat_by_the_lowest_three_branches_in_100_nm_grains": 41, "lattice_thermal_diffusivity_mm2_per_s": 2.0, "isochoric_heat_capacity_MJ_per_m3_K": 2.93, "heat_carriers": {"median_free_path_nm": 24, "median_speed_km_per_s": 3.6, "median_lifetime_ps": 5.5, "percent_of_heat_capacity_that_carries_half_the_heat": 0.82}, "frequency_below_which_heat_is_carried_cm-1": {"50%": 80, "90%": 362}, "percent_of_heat_by_frequency_cm-1": {"0 to 100": 58, "100 to 200": 20, "200 to 300": 9, "300 to 400": 4, "400 to 500": 3, "500 to 600": 3, "over 600": 2}, "percent_of_heat_by_branch": {"1": 16, "2": 22, "3": 18, "4": 2, "5": 1, "6": 1, "7 to 84": 39}, "modes_that_carry_the_most_heat": [{"branch": 3, "at": "q = (0, 0, 1/5)", "equivalent_wavevectors": 2, "frequency_cm-1": 56, "speed_km_per_s": 8.0, "lifetime_ps": 34, "percent_of_heat": 5.7}, {"branch": 1, "at": "q = (1/13, 1/5, 0)", "equivalent_wavevectors": 4, "frequency_cm-1": 41, "speed_km_per_s": 3.9, "lifetime_ps": 46, "percent_of_heat": 3.5}, {"branch": 3, "at": "q = (0, 1/5, 1/5)", "equivalent_wavevectors": 4, "frequency_cm-1": 73, "speed_km_per_s": 7.2, "lifetime_ps": 13, "percent_of_heat": 3.1}, {"branch": 2, "at": "q = (0, 0, 1/5)", "equivalent_wavevectors": 2, "frequency_cm-1": 31, "speed_km_per_s": 4.5, "lifetime_ps": 54, "percent_of_heat": 2.9}, {"branch": 2, "at": "q = (0, 1/5, 0)", "equivalent_wavevectors": 2, "frequency_cm-1": 31, "speed_km_per_s": 4.5, "lifetime_ps": 54, "percent_of_heat": 2.8}, {"branch": 1, "at": "q = (1/13, 1/5, 1/5)", "equivalent_wavevectors": 8, "frequency_cm-1": 49, "speed_km_per_s": 3.8, "lifetime_ps": 19, "percent_of_heat": 2.3}, {"branch": 2, "at": "q = (0, 1/5, 1/5)", "equivalent_wavevectors": 4, "frequency_cm-1": 40, "speed_km_per_s": 4.0, "lifetime_ps": 30, "percent_of_heat": 2.2}, {"branch": 3, "at": "q = (0, 1/5, 0)", "equivalent_wavevectors": 2, "frequency_cm-1": 46, "speed_km_per_s": 6.6, "lifetime_ps": 17, "percent_of_heat": 1.9}], "heat_capacity_weighted_anharmonic_linewidth_percent_of_frequency": 1.9, "cubic_forces_at_classical_thermal_displacements_percent_of_harmonic": 15, "four_phonon_percent_of_heat_carrying_phonons_scattering": 11, "tunnelling_percent_of_conductivity": 9}, "structure": {"cell": {"a": 3.162, "b": 9.994, "c": 9.696}, "sites": [["Ca", "4d", 0.1815, 0.1478, 0.25], ["Mn", "8e", 0.2984, 0.6126, 0.5684], ["O", "4c", 0.093, 0.25, 0], ["O", "4d", 0.3099, 0.8152, 0.25], ["O", "8e", 0.3015, 0.5275, 0.1079]], "relaxed_in": "r²SCAN+U (U = 1.7 eV on Mn)", "starting_structure": "a measured one from the Crystallography Open Database"}, "ground_state": {"method": "r²SCAN+U", "program": "dft", "energy_above_hull_meV_per_atom": 0, "magnetic_order": "antiferromagnetic"}, "notes_on_the_results": {"notes": ["The conductivity would be 13% higher without four-phonon scattering, and unchanged in the relaxation-time approximation.", "Our own correction for the longest sound waves, which phono3py's mesh samples poorly, gives 13% of the conductivity.", "The grains' walls are taken to scatter every phonon. The conductivity in grains includes 0.56 W/(m K) of tunnelling, which was calculated again with the walls' scattering added to the modes' widths. The values by axis within one grain include tunnelling.", "Tunnelling isn't calculated again for the mean values without four-phonon scattering and with one isotope of each element, but is held at 0.56 W/(m K).", "By the fitted force constants, the lowest optical mode at Γ is 95 cm⁻¹, moving the atoms mostly along a, with 87% of its kinetic energy on Mn and 13% on O; and the lowest mode of the waves that double the cell, at q = (0, 1/2, 0), is 61 cm⁻¹, moving the atoms mostly along a, with 56% of its kinetic energy on Mn, 27% on O (13% on O3) and 17% on Ca. A mode can be low because its atoms are heavy, so these shares needn't show which atom is held most loosely.", "A separate calculation of its harmonic spectrum, by frozen waves, found no imaginary mode at its own wavevectors."]}, "run_times": {"this_property": ["Drawing of randomly displaced supercells: 4 s on 4 vCPUs (AMD EPYC).", "r²SCAN+U single point, 30 runs (spin-polarised): from 54 s (168 atoms, 2 k-points) to 6.0 min (280 atoms, 4 k-points) on 16 vCPUs, summing to 80 min.", "PBEsol+U single point, 2 runs (56 atoms, 16 k-points, spin-polarised): 33 to 76 s each on 4 vCPUs.", "PBEsol+U single point (56 atoms, 72 k-points, spin-polarised): 31 s on 16 vCPUs (AMD EPYC).", "PBEsol+U search for the lowest filling of the orbitals (56 atoms, 8 k-points, spin-polarised, light settings): 45 s on 4 vCPUs (AMD EPYC).", "PBEsol+U relaxation (56 atoms, 16 k-points, spin-polarised, 5 steps): 30 s on 16 vCPUs (AMD EPYC).", "PBEsol+U single point with band energies, 2 runs (56 atoms, 72 k-points, spin-polarised): 32 s (bands at 4 k-points) and 71 s (bands at 54 k-points) on 16 vCPUs (AMD EPYC).", "PBEsol+U DFPT permittivity and Born charges with their ground state (56 atoms, 24 k-points, further k-points of its own for the field's response, spin-polarised): 2.1 min on 16 vCPUs (AMD EPYC).", "phono3py and FourPhonon, phonon Boltzmann transport with three-phonon scattering and randomly sampled four-phonon processes, after a fit of force constants to given forces (28 atoms, 325 three-phonon q-points): 7.8 min on 16 vCPUs (AMD EPYC).", "Together these used 25 vCPU-hours."]}}